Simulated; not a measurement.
{"formula": "Y4Zr3O12", "space_group": "P-1", "property": "point defect", "of": {"defect": "interstitial Zr"}, "method": {"name": "DD-RSH-CAM supercell at one k-point, with the atoms held where r²SCAN left them after a search in PBEsol, and corrected for its size, with a higher spin's energy counted from its closed shell's by a second code", "program": "VASP 6.6.1, with our DFT code for the band gap and the permittivities, our DFT code for the energy of a higher spin against its closed shell, and pydefect 0.10.1 for the correction", "known_error": "This sort of defect wasn't checked systematically, but donors' levels deeper than 0.1 eV were 0.4 eV from measured ones on average, and anion vacancies' 0.2 eV. None of those checks against measurement had a state whose energy was counted from its closed shell's by a second code, as one is here."}, "notes": ["Charges from +4 to −2 were calculated, in a supercell of 76 atoms whose images lie 9.7 Å apart. There, at one mean-value k-point, away from Γ, VASP relaxed 17 defect structures with PBEsol, and then, with r²SCAN, the best at each charge that the defect held. A relaxation stops, often at its first step in the second functional, once it is predicted to gain under 4 meV more in the first or 8 meV in the second, and that gain is counted. One that runs out of steps may have up to 50 meV left. The size correction (after Kumagai and Oba) uses a static permittivity of 17 to 22 by axis.", "Where Zr has a partly filled d or f shell, its levels are less sure, since its structures and spins come from semilocal functionals, and a hybrid too can misplace such a shell.", "The remaining notes are on the crystal's structure and ground state.", "The gap in r²SCAN is typically 20 to 30% too narrow, by our tests."], "values": {"host_band_gap_eV": 7.16, "stable_charges": [4, 3, 2, 1, 0, -1, -2], "transition_levels": [{"charges": "+4/+3", "above_valence_band_eV": 4.61, "below_conduction_band_eV": 2.54}, {"charges": "+3/+2", "above_valence_band_eV": 4.72, "below_conduction_band_eV": 2.44}, {"charges": "+2/+1", "above_valence_band_eV": 5.38, "below_conduction_band_eV": 1.78}, {"charges": "+1/0", "above_valence_band_eV": 5.76, "below_conduction_band_eV": 1.4}, {"charges": "0/-1", "above_valence_band_eV": 6.51, "below_conduction_band_eV": 0.65}, {"charges": "-1/-2", "above_valence_band_eV": 6.62, "below_conduction_band_eV": 0.54}]}, "structure": {"cell": {"a": 6.318, "b": 6.37, "c": 6.552, "alpha": 99.88, "beta": 98.48, "gamma": 99.61}, "sites": [["Y", "2i", 0.3027, 0.1345, 0.6097], ["Y", "2i", 0.3871, 0.6996, 0.8659], ["Zr", "1a", 0, 0, 0], ["Zr", "2i", 0.1518, 0.6025, 0.3301], ["O", "2i", 0.0224, 0.6788, 0.8823], ["O", "2i", 0.0787, 0.9126, 0.3046], ["O", "2i", 0.1716, 0.4303, 0.5746], ["O", "2i", 0.3138, 0.0662, 0.9406], ["O", "2i", 0.4114, 0.8115, 0.5657], ["O", "2i", 0.4137, 0.5837, 0.1795]], "relaxed_in": "r²SCAN", "starting_structure": "a calculated one from the Materials Project"}, "ground_state": {"method": "r²SCAN", "program": "our DFT code", "energy_above_hull_meV_per_atom": 0, "magnetic_order": "none"}, "notes_on_the_results": {"notes": ["VASP then ran DD-RSH-CAM on seven of the defect's structures and on the perfect cell, with the atoms held. Those are the states that were stable in r²SCAN or might become so, with any other spin that lay lowest in PBEsol but that neither of the two could hold, and the hybrid hasn't tested any other charge. The valence-band top is the perfect cell's highest level, moved by r²SCAN's step from its k-point to the true top, and the gap of 7.2 eV is DD-RSH-CAM's by our DFT code. DD-RSH-CAM's share of exact exchange falls from 100% at short range to 24% at long range, which is the inverse of the crystal's electronic permittivity, and is half way between at 0.3 Å. Where a band edge is made of d levels whose shell isn't full, DD-RSH-CAM's gap can be far too wide: by 1 to 3 eV in the monoxides from MnO to NiO (Liu et al., 2020, J. Phys.: Condens. Matter 32, 015502). In our tests it is 0.7 eV too wide in TiO₂, whose shell is empty, and in LiCoO₂, whose cobalt has no moment, it is 6.5 eV where HSE06 gives 4.2.", "As the Fermi level rises through the gap, the defect's charge goes from +4 to +3, then +2, then +1, then 0, then −1, then −2. (+4/+3) lies 4.61 eV above the valence-band top and 2.54 eV below the conduction-band bottom. (+3/+2) lies 4.72 eV above the valence-band top and 2.44 eV below the conduction-band bottom. (+2/+1) lies 5.38 eV above the valence-band top and 1.78 eV below the conduction-band bottom. (+1/0) lies 5.76 eV above the valence-band top and 1.40 eV below the conduction-band bottom. (0/−1) lies 6.51 eV above the valence-band top and 0.65 eV below the conduction-band bottom. (−1/−2) lies 6.62 eV above the valence-band top and 0.54 eV below the conduction-band bottom.", "At a charge of +4, it has 6 O at 2.05 to 2.09 Å. At a charge of +3, with one unpaired electron and 52% of the atoms' spin on one Zr, it has 6 O at 2.05 to 2.15 Å. At a charge of +2, it has 6 O at 2.06 to 2.19 Å. At a charge of +1, with one unpaired electron and 56% of the atoms' spin on one Zr, it has 6 O at 2.13 to 2.21 Å. At a charge of 0, with two unpaired electrons and 41% of the atoms' spin on one Zr, it has 6 O at 2.19 to 2.25 Å.", "Where a closed shell's last filled and first empty orbitals lay close in energy and were at least partly localised, our DFT code relaxed it in r²SCAN both without spin and as a triplet. For the charge of 0, where they lay 0.62 eV apart, the triplet was then relaxed in VASP too, and there it lies 0.09 eV lower than the closed shell, and so takes its place. So the spin at 0 is unsure in r²SCAN. Our DFT code then ran DD-RSH-CAM on both spins, each held at its own structure in r²SCAN. The higher spin's energy is VASP's for the closed shell plus our DFT code's difference, and its atoms' spins are our DFT code's, by Hirshfeld's partition. In DD-RSH-CAM the triplet at 0 is 0.29 eV lower than the closed shell, and takes its place. No state with opposed spins and no net moment was sought.", "Each charge's spin was chosen at a k-point that splits degenerate levels, and in PBEsol unless another came close there or a triplet was run as above, so a higher one may be the true one. Only its likeliest places were calculated, so a lower one may have been missed. Only the nearest neighbours are listed, so longer bonds may be left out.", "The charges +3 and −1 are stable by 0.06 eV at most, which is within this method's error, so they may not all be stable. In the study in r²SCAN, the last electron at a charge of −1 and −2 is bound hardly more deeply, if at all, than one that traps itself in the perfect crystal, which gains 0.49 eV with its self-interaction avoided. So it may belong or pass to the host, and those charges may not be stable."]}, "run_times": {"this_property": ["Our DFT code, r²SCAN DFPT permittivity and Born charges with their ground state (19 atoms, 48 k-points, further k-points of its own for the field's response): 25 s on 4 vCPUs (AMD EPYC 9R45).", "Our DFT code, RPA@r²SCAN dielectric matrix at one q-point with its ground state (19 atoms, 2 k-points, 1,051 empty bands, 150 eV screening cutoff): 25 s on 16 vCPUs (AMD EPYC).", "Our DFT code, DD-RSH-CAM single point (19 atoms, 3×3×3 k-mesh): 71 s on 16 vCPUs (Intel Xeon 6975P-C).", "Our DFT code, DD-RSH-CAM's screened stand-in single point with band energies (19 atoms, 3×3×3 k-mesh, bands at 8 k-points): 2.6 min on 16 vCPUs (Intel Xeon).", "Our DFT code, r²SCAN single point (19 atoms, 48 k-points): 14 s on 4 vCPUs (Intel Xeon).", "Our DFT code, HSE06 single point with band energies (19 atoms, 3×3×3 k-mesh, bands at 8 k-points): 1.9 min on 16 vCPUs (Intel Xeon).", "Our DFT code, r²SCAN single point with band energies (19 atoms, 100 k-points, bands at 4 k-points): 33 s on 4 vCPUs (Intel Xeon Platinum 8488C).", "Our DFT code, r²SCAN DFPT Γ-point phonons, permittivity and Born charges with their ground state (19 atoms, 48 k-points, further k-points of its own for the field's response): 32 s on 16 vCPUs (AMD EPYC).", "pydefect, finite-size charge corrections, 26 runs: 2 to 4 s each on 4 vCPUs (AMD EPYC), summing to 62 s.", "Our DFT code, r²SCAN relaxation of a supercell's atoms, to compare its spins, 2 runs (77 atoms, 1 k-point): 43 s (1 step) and 5.7 min (spin-polarised, 5 steps) on 4 vCPUs (Intel Xeon).", "Our DFT code, DD-RSH-CAM single point of a supercell, to compare its spins, 2 runs (77 atoms, 1 k-point): 10 min and 26 min (spin-polarised) on 4 vCPUs (Intel Xeon).", "Its runs, timed or not, include those on the perfect crystal, and the semilocal search for the defect's structures."]}}